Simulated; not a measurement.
{"property": "hyperfine couplings of a paramagnetic defect, as ESR and ENDOR would see them", "host": "zircon, ZrSiO₄", "formula": "ZrSiO4", "defect": "Al on a site of Si next to N on a site of O", "symbol": "Al_Si–N_O", "charge": 3, "spin_S": "1/2", "method": "Every coupling is calculated by DFT, and not measured, in the plane-wave PAW program VASP 6.6.1 (a patched build), with the tensors as in Szász, Hornos, Marsman and Gali (Phys. Rev. B 88, 075202). Each is under its method's name: the screened hybrid HSE06; DD-PBE0, an unscreened hybrid with a share of 1/ε∞ = 0.257 of exact exchange (with ε∞ from r²SCAN in our DFT code); the meta-GGA r²SCAN; or the GGA PBEsol. With less exact exchange a trapped carrier tends to spread further. The cell has 180 sites, on r²SCAN's lattice from our DFT code, with the Γ point alone, a cutoff of 400 eV and the PAW files Al_GW, N, O, Si_GW and Zr_sv_GW. The starting structure and the spin came from an earlier search over sites, shapes and spins, in r²SCAN and HSE06 in our DFT code. HSE06 relaxed it at that spin, aiming at forces under 0.05 eV/Å. Each method was then made self-consistent at that one structure and spin, from HSE06's orbitals. The contact term includes VASP's perturbative term for the core's polarisation at N and O, which VASP finds with a GGA's potential in every method. It leaves out the frozen core's polarisation at Al, Si and Zr. The calculation is scalar-relativistic, with no spin–orbit coupling, and so has no g shift and no orbital term. It has no vibrations either. Nuclear spins, moments and abundances are from EasySpin's table, after Stone (IAEA INDC(NDS)-0658 and 0650).", "lab_check": "For nuclei other than transition-metal guests' own, the method passed its check against 73 measured couplings of 45 centres: HSE06's median error in a coupling's size was 7%, with 65 within 30%. DD-PBE0's was 7%, r²SCAN's 10% and PBEsol's 19%. HSE06's median error in 16 measured quadrupole couplings' sizes was 8%, and 58 of 71 centres had the point group of their source's model. Signs weren't checked, and many of the measured values were read from abstracts or from others' tables. Another 8 measured centres have no finished calculation.", "known_error": "In tests in HSE06 on a few centres, the largest coupling of the atom with the most spin changed by up to 7% in a cell twice as large (5 centres, in SiC, AlN, Si₃N₄ and HfO₂), by up to 3% with a higher cutoff and finer grids (9 centres), and by under 1% when relaxed further (10). In the first two of those tests, weaker couplings changed by up to 11% and 6%. All of those were at the Γ point. For five more centres in smaller cells of InGaZnO₄, In₂O₃ and ZnO, three of them at a mean-value point, the higher cutoff and finer grids changed none by over 4%. In narrower gaps the spin reaches further, and the errors are larger: for Se⁺ in Si, in PBEsol, 512 sites on a mesh changed the nearest Si's coupling by about 20%, and a weaker one by over a factor of two. Each PAW file was tested on a few small radicals or free ions, against all-electron X2C in PySCF in the same functional, with the coupling's operator by our own code. Each isotope below has VASP's error in a for the worst test with s-like spin, and for the worst with pure p or d spin, whose a comes from polarisation alone, where there was such a test. Those errors are percentages of the all-electron HSE06 value, and a positive one lies on the side away from zero. With p or d spin, much of r²SCAN's and PBEsol's difference from HSE06 in a is this error in the core's treatment, so b and the atoms' spins compare the functionals more fairly. The field gradients weren't tested in that way. Quadrupole couplings of B, Zn, Ga, Ge and In may be somewhat off. Searching 61 defects again, with three times the random moves, found a lower state at 7 of their 183 stable charges (4%).", "definitions": "Couplings are for H = S·A·I, with the state's whole spin S, and include the sign of the isotope's magnetic moment. The isotropic part a is the contact term. The axial part b is half of the dipolar principal value of largest size, so an axial tensor has a + 2b along its axis and a − b across it. At g = 2, 28.0 MHz splits a line by 1 mT. Vzz is the electric field gradient's principal value of largest size, and η is |Vxx − Vyy|/|Vzz|. In the methods other than HSE06, b and Vzz are from the principal values whose axes lie nearest to HSE06's. An atom's spin is the net spin, in electrons, of all the space that is nearer to it than to any other atom, so a vacancy's is shared among its neighbours. The parts by angular momentum are those within its PAW sphere, which misses much of a diffuse orbital and can take in some of a neighbour's. Places are in Å from the defect's middle. They and the axes are in the Cartesian frame of the primitive cell below. A small v is a vacancy.", "notes": ["The quadrupole coupling of Al may be somewhat too small, through its PAW file.", "A small a of Zr is rough, and wasn't used in finding the point group. The couplings were calculated with VASP's fine grid doubled. "], "structure_in_HSE06": {"in_words": "One Al lies between the sites, with 4 O at 1.70 to 1.81 Å. One N lies between the sites, with 1 O at 1.16 Å. A 4-fold site of Si is empty, 1.81 Å from the Al and 1.14 Å from the N. A 3-fold site of O is empty, 2.99 Å from the Al and 1.26 Å from the N. The two empty sites are 1.62 Å apart. Those two atoms are 2.94 Å apart.", "atoms_as_element_x_y_z_spin": ["Al 1.16 1.46 0.30 0.00", "N -0.89 -0.64 0.17 0.71", "O -1.33 -0.13 1.12 0.23", "O 1.18 0.31 1.56 0.01", "O -0.04 1.42 -0.92 0.00", "O 2.89 1.40 -0.18 0.00", "O 1.06 3.21 0.77 0.00", "Zr -0.12 -3.30 -1.18 0.00", "O -0.15 -1.86 -2.94 0.00", "Zr -0.15 0.33 -2.79 0.00", "O -1.32 -3.04 0.69 0.00", "O -3.53 -1.01 -0.11 0.01", "O 1.90 0.06 -2.25 0.00", "O 1.08 -3.07 0.68 0.01", "O -2.19 0.18 -2.24 0.01", "Si 3.15 0.11 -1.22 0.00", "Si -0.22 3.48 1.82 0.00", "O 1.94 3.55 -1.58 0.00", "O 3.23 2.29 2.18 0.00", "Zr 3.25 0.11 1.93 0.00"]}, "spin_on_all_atoms_by_element": {"HSE06": {"Al": 0.0, "N": 0.7, "O": 0.27, "Si": 0.0, "Zr": 0.03}, "DD-PBE0": {"Al": 0.0, "N": 0.71, "O": 0.27, "Si": 0.0, "Zr": 0.03}, "r²SCAN": {"Al": 0.0, "N": 0.69, "O": 0.27, "Si": 0.0, "Zr": 0.03}, "PBEsol": {"Al": 0.0, "N": 0.66, "O": 0.29, "Si": 0.0, "Zr": 0.04}}, "isotopes": {"¹⁴N": {"I": "1", "γ/2π_MHz/T": 3.078, "Q_barn": 0.02044, "natural_abundance_percent": 99.632, "tests_on_radicals": {"with s-like spin": {"all_electron_a_in_HSE06_MHz": 127, "VASP's_error_percent": {"HSE06": 2, "r²SCAN": 13, "PBEsol": 5}}, "with pure p spin": {"all_electron_a_in_HSE06_MHz": 26.2, "VASP's_error_percent": {"HSE06": 6, "r²SCAN": 67, "PBEsol": 22}}, "VASP's_error_in_b_in_HSE06_percent": 3}}, "²⁷Al": {"I": "5/2", "γ/2π_MHz/T": 11.103, "Q_barn": 0.1466, "natural_abundance_percent": 100.0, "tests_on_radicals": {"with s-like spin": {"all_electron_a_in_HSE06_MHz": 640, "VASP's_error_percent": {"HSE06": -1, "r²SCAN": -5, "PBEsol": 0}}, "with pure p spin": {"all_electron_a_in_HSE06_MHz": -118, "VASP's_error_percent": {"HSE06": 4, "r²SCAN": 11, "PBEsol": -4}}, "VASP's_error_in_b_in_HSE06_percent": 0}}, "¹⁷O": {"I": "5/2", "γ/2π_MHz/T": -5.774, "Q_barn": -0.0256, "natural_abundance_percent": 0.038, "tests_on_radicals": {"with s-like spin": {"all_electron_a_in_HSE06_MHz": -275, "VASP's_error_percent": {"HSE06": 3, "r²SCAN": 15, "PBEsol": 6}}, "with pure p spin": {"all_electron_a_in_HSE06_MHz": -58.8, "VASP's_error_percent": {"HSE06": 5, "r²SCAN": 69, "PBEsol": 19}}, "VASP's_error_in_b_in_HSE06_percent": 2}}, "⁹¹Zr": {"I": "5/2", "γ/2π_MHz/T": -3.975, "Q_barn": -0.176, "natural_abundance_percent": 11.22, "tests_on_radicals": {"with pure d spin": {"all_electron_a_in_HSE06_MHz": 241, "VASP's_error_percent": {"HSE06": 16, "r²SCAN": 58}}, "with s-like spin": {"all_electron_a_in_HSE06_MHz": -255, "VASP's_error_percent": {"HSE06": -12, "r²SCAN": -9, "PBEsol": -10}}, "VASP's_error_in_b_in_HSE06_percent": 0}}, "²⁹Si": {"I": "1/2", "γ/2π_MHz/T": -8.465, "natural_abundance_percent": 4.6832, "tests_on_radicals": {"with s-like spin": {"all_electron_a_in_HSE06_MHz": -416, "VASP's_error_percent": {"HSE06": 1, "r²SCAN": -5, "PBEsol": 2}}, "with pure p spin": {"all_electron_a_in_HSE06_MHz": -145, "VASP's_error_percent": {"HSE06": 3, "r²SCAN": -15, "PBEsol": 8}}, "VASP's_error_in_b_in_HSE06_percent": -1}}}, "about_the_shells": "No symmetry was imposed on the runs. The approximate point group has those of the crystal's operations that keep the nearby atoms within 0.07 Å (0.2 Å in a flexible network, if its bonds match), and the main spins and their couplings within 15%, in HSE06 or on a mesh if one was run. Spins and tensors are averaged over it, since the supercell and its k-point often have less symmetry than the defect. Where they split like nuclei by more than that, the group found is too low. A shell is the nuclei of one element that lie about as far from the defect's middle and whose principal values match within about 5% of the largest, by symmetry or by chance. Its values are their mean, and its place, neighbours and axis are those of one of them. Only the defect's own atoms, those with the most spin and the most strongly coupled are given, and none that lies nearly as close to the defect's image in the next cell. The values are for one frozen structure, whose spin can be gathered on fewer atoms than ESR finds. A real centre that hops or tunnels between like distortions shows their average, and one on another of the host's sites may differ.", "approximate_point_group": "C1", "shells": [{"nucleus": "¹⁴N", "count": 1, "role": "the defect's own and the one with the most spin in HSE06", "place_Å": "-0.89 -0.64 0.17", "neighbours": "1 O at 1.16 Å", "spin_on_each_atom": {"HSE06": 0.705, "DD-PBE0": 0.707, "r²SCAN": 0.693, "PBEsol": 0.663}, "spin_in_its_sphere_in_HSE06": {"s": 0.015, "p": 0.496}, "isotropic_a_MHz": {"HSE06": 20.4, "DD-PBE0": 20.4, "r²SCAN": 34.8, "PBEsol": 10.3}, "core's_part_of_a_in_HSE06_MHz": -42.7, "axial_b_MHz": {"HSE06": 42.1, "DD-PBE0": 42.2, "r²SCAN": 42.4, "PBEsol": 37.9}, "principal_values_in_HSE06_MHz": [104, -23.9, -19.5], "axis_of_b_in_HSE06": "0.90 0.01 0.43", "quadrupole_coupling_eQVzz/h_MHz": {"HSE06": 7.41, "DD-PBE0": 7.44, "r²SCAN": 6.87, "PBEsol": 6.38}, "η_in_HSE06": 0.35}, {"nucleus": "²⁷Al", "count": 1, "role": "the defect's own", "place_Å": "1.16 1.46 0.30", "from_the_nearest_atom_with_the_most_spin_Å": 2.94, "neighbours": "4 O at 1.70 to 1.81 Å", "spin_on_each_atom": {"HSE06": 0.0, "DD-PBE0": 0.0, "r²SCAN": 0.0, "PBEsol": 0.001}, "isotropic_a_MHz": {"HSE06": -0.53, "DD-PBE0": -0.54, "r²SCAN": -0.34, "PBEsol": -0.41}, "axial_b_MHz": {"HSE06": 0.68, "DD-PBE0": 0.68, "r²SCAN": 0.67, "PBEsol": 0.66}, "principal_values_in_HSE06_MHz": [-1.27, -1.16, 0.83], "axis_of_b_in_HSE06": "0.71 0.70 -0.07", "quadrupole_coupling_eQVzz/h_MHz": {"HSE06": -13.4, "DD-PBE0": -13.4, "r²SCAN": -12.9, "PBEsol": -12.9}, "η_in_HSE06": 0.65}, {"nucleus": "¹⁷O", "count": 1, "place_Å": "-1.33 -0.13 1.12", "from_the_nearest_atom_with_the_most_spin_Å": 1.16, "neighbours": "1 N at 1.16 Å and 2 Zr at 2.44 to 2.65 Å", "spin_on_each_atom": {"HSE06": 0.23, "DD-PBE0": 0.229, "r²SCAN": 0.235, "PBEsol": 0.24}, "spin_in_its_sphere_in_HSE06": {"s": 0.002, "p": 0.161}, "isotropic_a_MHz": {"HSE06": -12.2, "DD-PBE0": -12.4, "r²SCAN": -20.0, "PBEsol": 1.27}, "core's_part_of_a_in_HSE06_MHz": 32.5, "axial_b_MHz": {"HSE06": -46.5, "DD-PBE0": -46.6, "r²SCAN": -44.2, "PBEsol": -43.1}, "principal_values_in_HSE06_MHz": [-105, 41.0, 27.7], "axis_of_b_in_HSE06": "0.89 -0.02 0.46", "quadrupole_coupling_eQVzz/h_MHz": {"HSE06": 7.71, "DD-PBE0": 7.76, "r²SCAN": 7.57, "PBEsol": 6.54}, "η_in_HSE06": 0.05}, {"nucleus": "⁹¹Zr", "count": 1, "place_Å": "-3.65 0.21 1.80", "from_the_nearest_atom_with_the_most_spin_Å": 3.31, "neighbours": "8 O at 2.02 to 2.44 Å", "spin_on_each_atom": {"HSE06": 0.016, "DD-PBE0": 0.016, "r²SCAN": 0.018, "PBEsol": 0.024}, "spin_in_its_sphere_in_HSE06": {"s": 0.002, "p": 0.002, "d": 0.008}, "isotropic_a_MHz": {"HSE06": -13.7, "DD-PBE0": -13.0, "r²SCAN": -13.0, "PBEsol": -15.4}, "axial_b_MHz": {"HSE06": -3.18, "DD-PBE0": -3.17, "r²SCAN": -3.36, "PBEsol": -3.96}, "principal_values_in_HSE06_MHz": [-20.1, -10.7, -10.4], "axis_of_b_in_HSE06": "0.97 -0.08 -0.22", "quadrupole_coupling_eQVzz/h_MHz": {"HSE06": -37.6, "DD-PBE0": -37.8, "r²SCAN": -36.2, "PBEsol": -35.4}, "η_in_HSE06": 0.54}, {"nucleus": "¹⁷O", "count": 1, "place_Å": "-2.19 0.18 -2.24", "from_the_nearest_atom_with_the_most_spin_Å": 2.86, "neighbours": "1 Si at 1.63 Å and 2 Zr at 2.12 to 2.34 Å", "spin_on_each_atom": {"HSE06": 0.01, "DD-PBE0": 0.01, "r²SCAN": 0.011, "PBEsol": 0.013}, "spin_in_its_sphere_in_HSE06": {"s": 0.001, "p": 0.007}, "isotropic_a_MHz": {"HSE06": -3.9, "DD-PBE0": -3.88, "r²SCAN": -4.79, "PBEsol": -4.33}, "core's_part_of_a_in_HSE06_MHz": 1.19, "axial_b_MHz": {"HSE06": -1.82, "DD-PBE0": -1.82, "r²SCAN": -2.03, "PBEsol": -2.05}, "principal_values_in_HSE06_MHz": [-7.54, -2.09, -2.06], "axis_of_b_in_HSE06": "0.43 -0.36 0.83", "quadrupole_coupling_eQVzz/h_MHz": {"HSE06": -2.99, "DD-PBE0": -2.99, "r²SCAN": -2.78, "PBEsol": -2.68}, "η_in_HSE06": 0.85}, {"nucleus": "⁹¹Zr", "count": 1, "place_Å": "-0.01 0.20 3.39", "from_the_nearest_atom_with_the_most_spin_Å": 3.44, "neighbours": "8 O at 2.08 to 2.65 Å", "spin_on_each_atom": {"HSE06": 0.012, "DD-PBE0": 0.012, "r²SCAN": 0.014, "PBEsol": 0.02}, "spin_in_its_sphere_in_HSE06": {"s": 0.001, "p": 0.001, "d": 0.006}, "isotropic_a_MHz": {"HSE06": -3.86, "DD-PBE0": -3.79, "r²SCAN": -3.58, "PBEsol": -5.46}, "axial_b_MHz": {"HSE06": -1.65, "DD-PBE0": -1.65, "r²SCAN": -1.85, "PBEsol": -2.21}, "principal_values_in_HSE06_MHz": [-7.17, -2.35, -2.06], "axis_of_b_in_HSE06": "0.62 0.13 0.77", "quadrupole_coupling_eQVzz/h_MHz": {"HSE06": -42.7, "DD-PBE0": -42.8, "r²SCAN": -42.5, "PBEsol": -41.2}, "η_in_HSE06": 0.25}, {"nucleus": "¹⁷O", "count": 1, "place_Å": "1.08 -3.07 0.68", "from_the_nearest_atom_with_the_most_spin_Å": 3.17, "neighbours": "1 Si at 1.63 Å and 2 Zr at 2.16 to 2.23 Å", "spin_on_each_atom": {"HSE06": 0.005, "DD-PBE0": 0.005, "r²SCAN": 0.006, "PBEsol": 0.007}, "spin_in_its_sphere_in_HSE06": {"p": 0.004}, "isotropic_a_MHz": {"HSE06": -1.26, "DD-PBE0": -1.25, "r²SCAN": -1.74, "PBEsol": -1.4}, "core's_part_of_a_in_HSE06_MHz": 0.61, "axial_b_MHz": {"HSE06": -0.96, "DD-PBE0": -0.96, "r²SCAN": -1.13, "PBEsol": -1.15}, "principal_values_in_HSE06_MHz": [-3.19, -0.33, -0.27], "axis_of_b_in_HSE06": "-0.36 0.91 -0.19", "quadrupole_coupling_eQVzz/h_MHz": {"HSE06": -2.4, "DD-PBE0": -2.4, "r²SCAN": -2.21, "PBEsol": -2.16}, "η_in_HSE06": 0.71}, {"nucleus": "²⁹Si", "count": 1, "place_Å": "-0.11 -3.08 1.81", "from_the_nearest_atom_with_the_most_spin_Å": 3.04, "neighbours": "4 O at 1.62 to 1.64 Å", "spin_on_each_atom": {"HSE06": 0.001, "DD-PBE0": 0.001, "r²SCAN": 0.001, "PBEsol": 0.001}, "isotropic_a_MHz": {"HSE06": 0.01, "DD-PBE0": 0.02, "r²SCAN": -0.14, "PBEsol": -0.07}, "axial_b_MHz": {"HSE06": -0.47, "DD-PBE0": -0.47, "r²SCAN": -0.47, "PBEsol": -0.46}, "principal_values_in_HSE06_MHz": [-0.92, 0.5, 0.47], "axis_of_b_in_HSE06": "-0.24 0.85 -0.48"}], "agreement_between_methods": {"about": "Each is against HSE06. The overlap is 1 − Σ|s − s′|/Σ(|s| + |s′|) over all atoms, and is 1 where their spins are the same. The counts and the mean are over the shells above that have a principal value of 5 MHz or more in HSE06, and the mean is of the changes' sizes, in the principal value whose axis lies nearest to that of HSE06's largest. DD-PBE0 has nearly HSE06's share of exact exchange in this host, so their agreement is little test.", "DD-PBE0": {"overlap_of_the_atoms'_spins": 1.0, "shells_with_the_same_sign_of_a": "5 of 5", "same_strongest_shell": true, "mean_change_in_the_largest_principal_value_percent": 1}, "r²SCAN": {"overlap_of_the_atoms'_spins": 0.98, "shells_with_the_same_sign_of_a": "5 of 5", "same_strongest_shell": false, "mean_change_in_the_largest_principal_value_percent": 8}, "PBEsol": {"overlap_of_the_atoms'_spins": 0.95, "shells_with_the_same_sign_of_a": "4 of 5", "same_strongest_shell": false, "mean_change_in_the_largest_principal_value_percent": 21}}, "host_crystal": {"space_group": "I4_1/amd", "primitive_cell_Å": ["3.3114 3.3114 2.9940", "-3.3114 -3.3114 2.9940", "3.3114 -3.3114 -2.9940"], "supercell_matrix": [[-3, -2, -2], [2, 0, -1], [0, -1, 2]], "nearest_image_Å": 13.8}, "run_times": ["a rough start in PBEsol or PBEsol+U, an HSE06 relaxation, and the couplings in HSE06 and then in the three other methods, in VASP (180 atoms): 20,944 s on 16 vCPUs (Intel Xeon)."]}